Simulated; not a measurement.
{"film": "amorphous In–Ga–Zn oxide (In:Ga:Zn = 5:1:6)", "defect": "one added H", "method": "Plane-wave PAW DFT in VASP 6.6.1, with the potentials In_d, Ga_d_GW, Zn, O and H, at 450 eV, in a periodic amorphous cell of about 72 metal atoms, made self-consistent at the one k-point (¼, ¼, ¼). Each run begins with a rough one in PBEsol, which in a charged cell gives a BRMIX warning, as it starts from neutral atoms. Every run is a single point at a structure that r²SCAN relaxed in our DFT code, in a cell that a learned potential had quenched. A defect's structure is a minimum from a search about one site. It needn't be the lowest there, nor its charge the stable one. The cell has one defect for about 100 O, and a uniform background cancels any charge. Its O are matched to the perfect film's by the least movement, which also names any vacant site, and a distance from the defect is from the nearest of that site and its H. r²SCAN and LAK are meta-GGAs, and HSE06 is a screened hybrid. A shift is a core electron's binding energy, as XPS sees it, less its element's mean in the perfect cell. An initial-state shift has no hole, and is that of the depth of r²SCAN's 1s level, for the metals too. A shift with the hole comes from the cost in total energy of taking an electron from one atom's O 1s, In 3d, Ga 2p or Zn 2p shell and out of the cell, while the valence electrons relax, without spin, and the atoms and the other core electrons are held. That cost less the 1s level's depth is set against its mean over eight O, or two atoms of that metal, drawn at random from the perfect cell, and the difference is added to the initial-state shift. A defect's cell is aligned with the perfect one on the levels of the half of the atoms that lie furthest from the defect. The atoms described are any hydroxyl's O, the nearest metal to any H on metal and, where electrons are trapped, the nearby metal or pair of metals whose spheres gain most s electrons in r²SCAN. Beside an H, those must also match the metals that hold the electrons in our DFT code. If that leaves no O or no metal, the most changed one is added, which is that within 4 Å whose 1s level the defect moves most, up or down. In, Ga and Zn count as bonded to O within 2.65, 2.35 and 2.5 Å, and to H within 2.45, 2.2 and 2.25, and H to O within 1.3.", "film's_making": "The film is modelled by 7 cubic, periodic and stoichiometric cells of 162 atoms, with no surface and no hydrogen of their own. A learned potential cooled each from a melt, at 10 K/ps from 1,900 to 700 K, at no pressure. 1 more of this film's cells was dropped for beginning to crystallise. r²SCAN relaxed the cells to zero pressure, though a cube keeps a shear stress of about 1 GPa, and aged them: it put a vacancy (neutral, and +2) or a proton at each O, or a hydride beside each metal atom, relaxed, undid that and relaxed again, and kept any form that was over 0.04 eV lower with no O–O or metal–metal bond. A wider search can still find lower ones. A sputtered or ALD film isn't made so, and its structure may differ.", "known_errors": "An initial-state shift can have the wrong sign beside a defect: in our first 450 or so defects, r²SCAN's hole added 0.4 to 1.0 eV at a hydroxyl, and took 0.3 to 1.0 eV from a metal with trapped electrons, 0.2 ± 0.1 from a hydride's metal and 0.1 ± 0.2 from an O beside a vacancy. Beside a charged defect that was alone, with no free carriers, the shifts would be roughly 0.2 eV higher for each positive charge and lower for each negative one, which can be 100% of them, and that isn't added. The few drawn atoms leave the zero of the shifts with a hole unsure by about 0.04 eV, or 8% of a shift of 0.5 eV. In five defects' cells, a cutoff of 600 eV or four k-points moved r²SCAN's shifts by at most 0.01 eV, or 2% of their mean size. Between gases, such shifts were within about 5% of those of PySCF with all electrons, though each metal had only two or three gases. No larger cell was tried, and no second code has repeated a film.", "lab_check": "Against hydroxyls' measured O 1s shifts in eight crystalline hydroxides and oxyhydroxides, r²SCAN's were 14% (0.16 eV) off on average, mostly too small, which passes our bar of 25%. LAK's and HSE06's were 12% off. In amorphous InGaZnO₄, ZnGa₂O₄ and ZnAl₂O₄, seven separations of O 1s from a metal's line, less the same in that metal's own oxide, were 92% (0.23 eV) off in r²SCAN, which misses that bar, though the sources themselves scatter by 0.1 to 0.3 eV. The shifts of metal–metal bonds in GaSe and InSe had the right sign and were 33% too small, but are too few for a test. No shift at a vacancy or a hydride was checked.", "series": "XPS shifts: added H atoms in amorphous In–Ga–Zn oxide (In:Ga:Zn = 5:1:6)", "cell": {"name": "cell 4, site 81", "atoms_with_no_defect": "In30 Ga6 Zn36 O90", "side_Å": 12.75, "film's_density_g/cm³": 6.14}, "charge": "−1", "hydrogen_is": "H on metal", "atoms_within_4_Å_of_the_defect_or_described_below,_by_their_numbers_in_this_cell,_xyz_in_Å": "H 162: 0.00 0.00 0.00; In 12: -1.06 1.51 -1.05; In 26: -1.63 -1.27 0.64; In 14: 0.86 -1.33 -1.48; O 101: 0.62 0.74 -2.36; O 82: -0.32 -2.52 -0.26; O 158: -2.41 -0.09 -0.91; O 81: 1.72 1.27 1.60; O 97: -1.63 0.01 2.29; O 147: 0.47 2.79 -0.40; In 20: 2.20 1.66 -0.76; Zn 62: 0.10 0.90 2.76; O 110: 2.76 -0.38 -1.02; O 93: 1.03 -1.57 2.85; O 127: -2.34 2.69 0.25; Zn 41: -2.37 1.90 2.04; In 1: 2.72 -0.36 2.59; Zn 43: 0.42 3.45 1.50; Ga 32: -0.61 0.23 -3.74; O 124: -0.03 -1.60 -3.45; O 79: -1.64 1.94 -3.07", "about_this_form": ["This form came from a search for H on metal, which usually isn't the lowest at this charge: in r²SCAN a hydroxyl beside a metal–metal bond is often lower."], "atoms": [{"line": "O 1s of atom 101", "is": "the most changed O within 4 Å", "neighbours_(and_how_many_O_each_metal_has)": "Ga at 1.92 Å (5 O), In at 2.25 Å (5 O), In at 2.27 Å (5 O), In at 2.43 Å (6 O), In at 2.51 Å (6 O)", "from_the_defect_Å": 2.55, "in_the_perfect_film": "Ga at 1.93 Å (5 O), In at 2.14 Å (5 O), In at 2.18 Å (5 O), In at 2.35 Å (6 O)", "moved_from_there_Å": 0.43, "initial-state_shift_in_r²SCAN_eV": -0.21, "of_which_the_change_from_the_perfect_film_eV": -0.29, "shift_with_the_hole_eV": {"r²SCAN": -0.25, "LAK": -0.23, "HSE06": -0.24}}, {"line": "In 3d of atom 12", "is": "the nearest metal to an H on metal", "neighbours": "O at 2.09, 2.10, 2.15, 2.17 and 2.27 Å; H at 2.13 Å; nearest metal Ga at 3.02 Å", "from_the_defect_Å": 2.13, "in_the_perfect_film": "O at 2.07, 2.09, 2.11, 2.12 and 2.18 Å; nearest metal Ga at 3.02 Å", "moved_from_there_Å": 0.16, "initial-state_shift_in_r²SCAN_eV": -0.06, "of_which_the_change_from_the_perfect_film_eV": -0.03, "shift_with_the_hole_eV": {"r²SCAN": -0.11, "LAK": -0.11, "HSE06": -0.11}}], "other_atoms_within_4_Å": {"columns": "the atom (and its neighbours), its distance from the defect in Å, its initial-state shift in r²SCAN, and the change in that from the perfect film, in eV", "rows": ["In 26 (4 O and 1 H, was 5 O) 2.17 0.13 0.17", "In 14 (5 O and 1 H, was 5 O) 2.17 0.03 0.14", "O 82 (In2Zn) 2.56 -0.23 -0.18", "O 158 (In2Zn) 2.58 -0.35 -0.19", "O 81 (In2Zn2) 2.68 -0.23 -0.07", "O 97 (InZn3) 2.82 0.44 0.15", "O 147 (In2Zn2) 2.85 -0.03 -0.07", "In 20 (6 O) 2.86 0.18 0.01", "Zn 62 (4 O) 2.91 0.25 0.09", "O 110 (In4) 2.96 -0.02 0.01", "O 93 (In3) 3.41 0.00 0.01", "O 127 (InGaZn) 3.57 0.33 -0.11", "Zn 41 (4 O) 3.66 -0.06 0.09", "In 1 (5 O) 3.77 0.30 0.01", "Zn 43 (4 O) 3.79 -0.15 -0.04", "Ga 32 (5 O) 3.80 -0.29 -0.10", "O 124 (In2GaZn) 3.80 0.01 -0.05", "O 79 (In2GaZn) 3.99 -0.01 -0.10"]}, "initial-state_shifts_in_r²SCAN_of_the_cell's_90_O": {"mean_change_from_the_perfect_film_of_the_11_within_4_Å_eV": -0.08, "greatest_eV": {"here": 0.98, "at_the_same_sites_in_the_perfect_film": 1.01}, "number_over_+0.8_eV": {"here": 1, "at_the_same_sites_in_the_perfect_film": 1}}, "rough_addition_to_the_shifts_beside_the_defect_if_it_were_alone,_with_no_background_or_free_carriers,_as_a_point_charge_in_the_film's_calculated_static_permittivity_eV": -0.19, "mean_seconds_for_one_hole_on_16_vCPUs,_with_the_last_two_starting_from_r²SCAN's_orbitals": {"the start in PBEsol": 236, "r²SCAN": 372, "LAK": 450, "HSE06": 2212}, "run_times": ["r²SCAN ground state, with core levels and field gradients, in VASP, 2 runs (162 to 163 atoms): 558 to 630 s each on 16 vCPUs (AMD EPYC).", "single points with a core hole in r²SCAN, then LAK, then HSE06, in VASP, 2 runs (163 atoms): 3,101 to 3,440 s each on 16 vCPUs (AMD EPYC).", "LAK ground state, with core levels and field gradients, in VASP (163 atoms): 656 s on 16 vCPUs (Intel Xeon).", "HSE06 ground state, with core levels and field gradients, in VASP (163 atoms): 2,490 s on 16 vCPUs (Intel Xeon)."]}